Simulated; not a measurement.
{"material": "amorphous SiO₂/largely crystalline HfO₂ with an oxide layer of La, at 3.6×10¹⁴ cations/cm²", "family": "thinner and thicker dipole layers between amorphous silica and largely crystalline hafnia", "design": {"dopant": "La", "codopant": null, "share": 50, "cations": 4}, "added_cations_1e14_per_cm2": {"La": 3.63}, "method": "Learned potentials made this structure. NEP89 quenched the two films, and PET-MAD relaxed them, and then, with every mass set to 25 u, melted the middle of the stack at 5000 K, held it at 3200 K for 4.5 ps, cooled it to 1400 K in 9 ps and then to 100 K, and relaxed it. r²SCAN at 500 eV (PAW, Γ point, dipole correction) then relaxed it for up to 12 steps, towards 0.12 eV/Å. Atoms tagged 0 stayed where the potentials put them, and those tagged 2 moved as one body. The undoped stacks' and crystalline oxides' values were calculated beforehand in the DFT code, with the same PAW files. A threshold shift is the vacuum step of a blank, which is the same stack with a layer of HfO₂, less this stack's. The blank's layer has as many cations as this one. What HSE06 adds to the blank is taken from a blank with eight. No cell was tested for whether bonds still join the silica to the hafnia.", "check_against_measurements": "At this dose the method failed its check. With La, Al and Y, mean shifts from the blank were 0.165 V off, where predicting no shift gives 0.166, though the three came out in the measured order. From the stack with no layer, which wasn't the check's zero, they were 0.05 V off. The measured values were interpolated or scaled from other doses, and the other elements and quantities are unchecked at this one. Measured with La alone, in other stacks: −55 mV for each 10¹⁴/cm² (Suarez-Segovia et al., IEEE Electron Device Letters), and −0.35 V from a cap of unknown dose (Sato et al., VLSI Symposium 2008).", "limits": "There is no silicon channel, gate metal or fixed charge, and the layer was put at the interface by hand. The potentials have no explicit long-range electrostatics. PET-MAD's energies favour large dipoles more than r²SCAN's do, so it probably exaggerates differences between layers. The slab's free faces can set its gap. The melt's height is fixed by an assumed volume for each oxide, which the added thickness mostly repeats.", "note": "This is one small glass. Its step scatters from glass to glass by 0.6 to 1.2 V, depending on the layer, so only the mean of many is a prediction. A state's shares are as the DFT code divides it among the atoms, and another division would give other shares.", "zero_of_the_shifts": "The blank only adds HfO₂ to HfO₂, which should shift nothing, yet its vacuum step lies 0.21 ± 0.05 V from that of the stack with no layer, for an unknown cause. So the zero of these shifts is unsure by about that much, and those from the blank were mostly more negative than the measured ones.", "threshold_shift_of_all_cells_V": {"mean": -0.358, "standard_error": 0.069, "cells": 128, "mean_from_the_stack_with_no_layer": -0.145}, "r2SCAN": {"vacuum_step_hafnia_less_silica_eV": -2.079, "slab_gap_eV": 3.909, "highest_filled_state_shares": {"O": 0.95, "Si": 0.03, "Hf": 0.0, "La": 0.02}, "lowest_empty_state_shares": {"O": 0.11, "Si": 0.0, "Hf": 0.09, "La": 0.8}, "threshold_shift_V": 1.092, "largest_force_left_eV_per_angstrom": 0.099, "dopants": {"La": {"effective_coordination_number": 5.52, "oxygen_bond_angstrom": 2.45, "share_of_its_oxygens_on_Si": 0.67, "share_of_its_oxygens_on_Hf": 0.57}}, "Si_O_Si_bridges": 43, "oxygens_on_one_Si": 11, "O_O_bonds": 0}, "structure_from_the_learned_potentials": {"cell_angstrom": [10.5, 10.5, 28.0], "elements": "O O Si O O O O O O Si Si O Si Si Si O O O Si O O O Si O O O Si Si O O Si O O O Si O Si O O Si O O O O O Si O Si O Si Si O O Si Si Si O O O O O Si O O O O Si Si O O O O Hf Hf O Hf O O Hf O Hf O O Hf Hf O Hf O Hf O O O O O O Hf O O O O O Hf O Hf O O Hf Hf O O Hf O O O O O O O O O Hf O O O O Hf O O Hf Hf Hf O O Hf O Hf Hf O O O O O Hf O O La La O O O O O La La", "tags": "1000010001111101010001000001111010010001110111011001110010010001001010101112121211112221212222111111221111212121222121221211221211112222222211221111111111", "positions_angstrom": [[4.979, 4.283, 10.054], [2.27, 1.735, 8.357], [4.449, 5.534, 6.159], [8.019, 7.15, 5.167], [8.524, 3.012, 6.391], [0.573, 4.058, 10.405], [5.318, 6.712, 5.419], [0.569, 9.319, 8.607], [6.514, 10.289, 7.657], [2.845, 0.768, 9.582], [1.568, 7.306, 14.461], [5.925, 8.513, 9.723], [0.737, 0.677, 12.008], [1.738, 1.981, 14.577], [6.81, 8.898, 8.475], [10.339, 9.849, 11.988], [5.598, 1.404, 5.794], [8.348, 9.05, 9.127], [6.651, 0.181, 6.059], [6.735, 7.722, 7.365], [9.37, 0.597, 7.81], [4.588, 0.863, 13.288], [8.494, 4.187, 7.504], [1.124, 5.967, 8.282], [9.398, 8.479, 6.858], [2.342, 7.92, 7.136], [1.857, 1.486, 6.769], [10.437, 3.729, 11.886], [4.15, 1.233, 10.46], [2.39, 8.364, 13.378], [5.328, 4.184, 11.609], [7.057, 4.287, 8.204], [4.033, 4.166, 12.653], [2.818, 5.676, 6.065], [5.484, 4.293, 8.549], [1.067, 4.526, 12.722], [4.62, 2.615, 6.292], [8.17, 0.663, 5.622], [8.886, 5.684, 7.088], [5.955, 8.881, 11.293], [0.08, 7.195, 13.922], [4.385, 8.556, 11.661], [1.88, 10.378, 6.537], [6.21, 10.473, 11.459], [10.446, 2.098, 12.016], [10.494, 5.01, 9.231], [4.791, 5.529, 7.755], [2.562, 4.852, 13.161], [7.072, 8.054, 12.161], [1.972, 9.331, 7.771], [1.638, 6.504, 6.816], [9.096, 4.224, 12.647], [1.656, 0.838, 13.403], [3.57, 7.521, 12.591], [9.27, 1.555, 6.487], [6.573, 7.714, 5.745], [2.451, 5.906, 14.447], [0.367, 1.914, 6.21], [4.869, 4.063, 5.56], [5.872, 2.649, 11.932], [4.868, 2.918, 7.893], [9.285, 6.987, 6.205], [3.149, 9.836, 8.763], [6.257, 5.415, 11.959], [9.59, 3.572, 8.532], [6.321, 9.27, 5.272], [5.139, 1.163, 11.779], [9.541, 9.507, 8.114], [1.718, 0.606, 10.716], [3.066, 2.214, 5.972], [9.715, 6.209, 10.004], [0.346, 6.641, 5.814], [4.941, 4.303, 18.681], [8.323, 4.52, 18.646], [10.094, 8.444, 18.521], [3.16, 0.679, 21.296], [4.77, 8.218, 16.855], [8.41, 9.771, 20.817], [4.938, 9.488, 18.576], [6.658, 7.366, 22.83], [10.23, 1.424, 17.184], [4.651, 7.344, 13.834], [6.539, 4.81, 14.539], [6.72, 1.683, 17.404], [10.159, 5.927, 21.307], [3.156, 4.553, 22.781], [8.413, 3.262, 22.404], [0.253, 2.091, 15.283], [4.911, 8.514, 22.401], [6.832, 8.385, 18.372], [1.411, 7.043, 21.015], [4.908, 1.798, 21.01], [4.91, 7.045, 21.012], [3.158, 9.803, 22.764], [1.206, 2.685, 17.793], [8.46, 9.567, 18.735], [3.247, 3.215, 19.022], [1.42, 0.156, 17.22], [4.81, 2.837, 17.111], [10.157, 5.246, 19.163], [10.158, 7.365, 22.83], [3.16, 5.926, 21.307], [1.666, 5.556, 17.102], [1.511, 4.472, 18.699], [2.931, 1.381, 15.577], [8.904, 2.936, 17.465], [6.659, 5.929, 21.304], [3.083, 1.703, 17.669], [10.164, 2.112, 22.824], [6.62, 0.345, 19.133], [8.41, 8.517, 22.402], [6.686, 3.167, 18.778], [8.415, 4.521, 20.824], [1.414, 1.797, 21.005], [1.405, 9.768, 20.817], [4.955, 0.342, 17.09], [6.662, 9.809, 22.773], [2.5, 3.386, 14.267], [4.915, 9.77, 20.818], [10.164, 4.555, 22.781], [1.269, 9.446, 18.77], [3.16, 2.109, 22.83], [2.111, 8.015, 15.854], [7.092, 7.48, 15.268], [4.905, 4.519, 20.825], [4.909, 3.262, 22.406], [2.914, 6.194, 12.01], [6.66, 4.556, 22.775], [3.152, 6.835, 17.297], [6.541, 6.852, 17.035], [6.446, 6.587, 13.61], [2.991, 8.373, 18.643], [8.408, 7.046, 21.013], [10.162, 0.678, 21.297], [6.66, 2.115, 22.826], [1.41, 8.512, 22.402], [6.66, 0.68, 21.299], [3.162, 7.363, 22.833], [10.159, 9.807, 22.772], [8.411, 1.797, 21.011], [8.065, 5.496, 16.934], [3.264, 0.369, 19.161], [1.412, 3.261, 22.403], [1.41, 4.517, 20.822], [8.42, 0.312, 17.15], [3.853, 9.692, 15.001], [4.975, 2.973, 14.663], [4.852, 5.631, 17.075], [10.153, 0.494, 19.161], [3.222, 5.737, 19.159], [6.609, 5.711, 19.131], [7.036, 2.244, 15.518], [9.682, 7.715, 11.743], [8.636, 3.949, 14.947]]}, "structure_after_r2SCAN": {"cell_angstrom": [10.5, 10.5, 28.0], "elements": "O O Si O O O O O O Si Si O Si Si Si O O O Si O O O Si O O O Si Si O O Si O O O Si O Si O O Si O O O O O Si O Si O Si Si O O Si Si Si O O O O O Si O O O O Si Si O O O O Hf Hf O Hf O O Hf O Hf O O Hf Hf O Hf O Hf O O O O O O Hf O O O O O Hf O Hf O O Hf Hf O O Hf O O O O O O O O O Hf O O O O Hf O O Hf Hf Hf O O Hf O Hf Hf O O O O O Hf O O La La O O O O O La La", "tags": "1000010001111101010001000001111010010001110111011001110010010001001010101112121211112221212222111111221111212121222121221211221211112222222211221111111111", "positions_angstrom": [[4.977, 4.254, 10.059], [2.27, 1.735, 8.357], [4.449, 5.534, 6.159], [8.019, 7.15, 5.167], [8.524, 3.012, 6.391], [0.649, 4.168, 10.372], [5.318, 6.712, 5.419], [0.569, 9.319, 8.607], [6.514, 10.289, 7.657], [2.846, 0.76, 9.56], [1.653, 7.178, 14.432], [5.92, 8.408, 9.687], [0.723, 0.689, 11.924], [1.963, 1.907, 14.5], [6.81, 8.898, 8.475], [10.389, 9.827, 12.027], [5.598, 1.404, 5.794], [8.343, 9.058, 9.129], [6.651, 0.181, 6.059], [6.735, 7.722, 7.365], [9.37, 0.597, 7.81], [4.712, 0.718, 13.225], [8.494, 4.187, 7.504], [1.124, 5.967, 8.282], [9.398, 8.479, 6.858], [2.342, 7.92, 7.136], [1.857, 1.486, 6.769], [10.586, 3.654, 11.806], [4.153, 1.166, 10.46], [2.534, 8.192, 13.37], [5.482, 4.054, 11.559], [7.057, 4.287, 8.204], [4.281, 4.099, 12.703], [2.818, 5.676, 6.065], [5.484, 4.293, 8.549], [1.439, 3.904, 12.644], [4.62, 2.615, 6.292], [8.17, 0.663, 5.622], [8.886, 5.684, 7.088], [6.004, 8.752, 11.254], [0.173, 7.143, 13.88], [4.466, 8.394, 11.69], [1.88, 10.378, 6.537], [6.265, 10.346, 11.366], [10.304, 2.038, 11.823], [10.479, 5.043, 9.194], [4.791, 5.529, 7.755], [2.744, 4.646, 13.176], [7.128, 7.931, 12.113], [1.972, 9.331, 7.771], [1.638, 6.504, 6.816], [9.408, 4.367, 12.653], [1.752, 0.96, 13.202], [3.666, 7.299, 12.566], [9.27, 1.555, 6.487], [6.573, 7.714, 5.745], [2.452, 5.742, 14.391], [0.367, 1.914, 6.21], [4.869, 4.063, 5.56], [5.982, 2.498, 11.82], [4.868, 2.918, 7.893], [9.285, 6.987, 6.205], [3.149, 9.836, 8.763], [6.528, 5.208, 11.847], [9.59, 3.572, 8.532], [6.321, 9.27, 5.272], [5.206, 1.035, 11.704], [9.541, 9.507, 8.114], [1.669, 0.602, 10.623], [3.066, 2.214, 5.972], [9.658, 6.223, 9.935], [0.346, 6.641, 5.814], [5.186, 3.987, 18.531], [8.57, 4.212, 18.514], [10.336, 8.115, 18.35], [3.413, 0.32, 21.144], [5.0, 7.894, 16.717], [8.662, 9.412, 20.666], [5.182, 9.159, 18.416], [6.911, 7.007, 22.679], [10.474, 1.115, 17.046], [4.777, 7.023, 13.766], [6.752, 4.603, 14.461], [7.006, 1.394, 17.288], [10.412, 5.568, 21.156], [3.408, 4.194, 22.629], [8.666, 2.903, 22.252], [0.479, 1.962, 15.223], [5.164, 8.155, 22.25], [7.086, 8.062, 18.207], [1.664, 6.684, 20.863], [5.161, 1.438, 20.859], [5.163, 6.686, 20.861], [3.41, 9.444, 22.612], [1.427, 2.356, 17.726], [8.715, 9.24, 18.572], [3.492, 2.901, 18.885], [1.659, -0.142, 17.077], [5.077, 2.502, 17.017], [10.406, 4.935, 19.03], [10.411, 7.006, 22.678], [3.412, 5.567, 21.156], [1.901, 5.236, 16.972], [1.756, 4.152, 18.563], [3.099, 1.133, 15.449], [9.12, 2.592, 17.404], [6.912, 5.57, 21.153], [3.322, 1.393, 17.548], [10.416, 1.753, 22.672], [6.868, 0.019, 18.98], [8.662, 8.158, 22.25], [6.933, 2.863, 18.674], [8.667, 4.162, 20.673], [1.666, 1.438, 20.854], [1.658, 9.409, 20.665], [5.16, 0.015, 16.932], [6.915, 9.45, 22.622], [2.819, 3.303, 14.422], [5.168, 9.41, 20.666], [10.417, 4.196, 22.63], [1.512, 9.11, 18.597], [3.412, 1.75, 22.679], [2.258, 7.803, 15.839], [7.325, 7.233, 15.139], [5.158, 4.16, 20.673], [5.162, 2.903, 22.254], [2.964, 5.991, 11.987], [6.913, 4.196, 22.624], [3.385, 6.516, 17.148], [6.778, 6.533, 16.877], [6.61, 6.366, 13.503], [3.237, 8.042, 18.512], [8.661, 6.686, 20.861], [10.414, 0.318, 21.146], [6.912, 1.756, 22.675], [1.663, 8.153, 22.25], [6.912, 0.321, 21.147], [3.415, 7.004, 22.682], [10.412, 9.448, 22.621], [8.664, 1.437, 20.859], [8.33, 5.194, 16.799], [3.507, 0.039, 19.016], [1.665, 2.902, 22.252], [1.663, 4.158, 20.67], [8.675, -0.004, 17.0], [4.053, 9.464, 14.918], [5.227, 2.753, 14.594], [5.089, 5.304, 16.913], [10.398, 0.149, 19.016], [3.48, 5.417, 19.007], [6.853, 5.395, 18.979], [7.293, 1.99, 15.418], [9.72, 7.695, 11.712], [8.873, 3.727, 14.844]]}, "run_times": ["melt and quench of 2 cells with the learned potential PET-MAD, 64 runs (154 atoms): 1,943 to 4,357 s each on 4 vCPUs (AMD EPYC, Intel Xeon).", "r²SCAN relaxation, 128 runs (154 atoms): 103 to 865 s each on 16 vCPUs (AMD EPYC, Intel Xeon).", "HSE06 single point, 4 runs (154 atoms): 361 to 417 s each on 16 vCPUs (AMD EPYC)."]}